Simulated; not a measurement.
{"formula": "ScFe6Sn6", "space_group": "P6/mmm", "property": "vacancy", "of": {"defect": "Sc vacancy", "charge": 0}, "method": {"name": "r²SCAN supercell, relaxed in a fixed cell", "program": "dft", "known_error": "In 25 pure metals the vacancy's energy was 0.3 eV from the measured one on average and up to 1.1 eV off; no alloy or metallic compound was checked, and of magnetic compounds only two oxides, whose O vacancies were 0.3 and 0.9 eV too high."}, "notes": ["It is in an antiferromagnetic supercell of 52 atoms that repeats every 10.4 Å.", "In the compound the chemical potential of Sc is at most its element's, and wherever it is lower, the vacancy costs less by as much.", "The values leave out spin–orbit coupling.", "The remaining notes are on the crystal's structure and ground state.", "r²SCAN puts the magnetic metals Cr, Fe and Co too low in energy beside many of their compounds, so one that has been made can seem unstable, most of all where that element is among its competing phases. r²SCAN puts grey tin, the reference for Sn, about 0.1 eV per atom too far below white tin, the metal (against the real difference in Mehl et al., arXiv:2010.07168). So a metal's formation energy can be about 0.1 eV too high for each Sn atom, as our fit to measured intermetallics also finds, with a wide scatter. That changes its energy above the hull only where elemental Sn is a competing phase.", "r²SCAN can give a metal moments that are too large, or that the real one lacks, and can choose the wrong order."], "values": {"formation_energy_with_its_atom_put_in_its_element_eV": 1.56, "the_same_with_no_atom_moved_eV": 1.94, "element_as": "hcp Sc (space group P6_3/mmc, ferromagnetic in r²SCAN, unlike the real metal; the moments lower that metal by about 40 meV per Sc atom)", "change_of_net_moment_muB": 0.0}, "structure": {"cell": {"a": 5.367, "c": 8.91}, "sites": [["Sc", "1a", 0, 0, 0], ["Fe", "6i", 0.5, 0, 0.2467], ["Sn", "2c", "1/3", "2/3", 0], ["Sn", "2d", "1/3", "2/3", 0.5], ["Sn", "2e", 0, 0, 0.3311]], "relaxed_in": "r²SCAN", "starting_structure": "a calculated one from the Materials Project"}, "ground_state": {"method": "r²SCAN", "program": "dft", "energy_above_hull_meV_per_atom": 51, "magnetic_order": "antiferromagnetic"}, "notes_on_the_results": {"notes": ["Relaxing moves the nearest atoms: 8 Sn by 0.08 to 0.25 Å inwards; 12 Fe by 0.04 Å outwards.", "A learned potential (PET-OMat) gave DFT its first guess, and found no other low minimum by pushing the atoms around this vacancy."]}, "run_times": {"this_property": ["The learned potential PET-OMat, relaxations of a supercell with a vacancy (51 atoms, 1 defect position): 25 s on 16 vCPUs (AMD EPYC).", "r²SCAN relaxation in a fixed cell, 2 runs (3×3×3 k-mesh, spin-polarised, 4 steps): 1.9 min (52 atoms) and 2.9 min (51 atoms) on 16 vCPUs (Intel Xeon).", "r²SCAN single point, 3 runs (spin-polarised): from 75 s (51 atoms, 3×3×3 k-mesh) to 3.8 min (51 atoms, 192 k-points) on 16 vCPUs (Intel Xeon), summing to 6.8 min.", "r²SCAN single point (13 atoms, 108 k-points, spin-polarised): 84 s on 4 vCPUs (Intel Xeon).", "Together these used 3.3 vCPU-hours.", "Its runs, timed or not, include those on the perfect crystal, but not any shared ones behind its element's energy."]}}